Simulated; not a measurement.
{"formula": "Al2O3", "space_group": "Pna2_1", "property": "point defect", "of": {"defect": "Cl on O's site", "site": ["O", "4a", 0.0186, 0.1685, 0.1411]}, "method": {"name": "HSE06 supercell at one k-point, with the atoms held where r²SCAN left them after a search in PBEsol, and corrected for its size", "program": "VASP 6.6.1, with our DFT code for the band gap and the permittivities, and pydefect 0.10.1 for the correction", "known_error": "Twenty donors' levels were 0.13 eV from measured ones on average, but the eight deeper than 0.1 eV were 0.3 off and the worst 1.2."}, "notes": ["Only the nearest neighbours are listed, so longer bonds may be left out.", "The remaining notes are on the crystal's structure and ground state.", "A real form can lie above another if it is made at high pressure or temperature. DFT can also misrank two forms, as r²SCAN puts rutile above anatase, and hcp Co above bcc.", "The gap in r²SCAN is typically 20 to 30% too narrow, by our tests."], "caution": "Some of these results are doubtful; see the notes after them.", "structure": {"cell": {"a": 4.837, "b": 8.312, "c": 8.937}, "sites": [["Al", "4a", 0.1732, 0.0305, 0], ["Al", "4a", 0.1837, 0.66, 0.0098], ["Al", "4a", 0.1861, 0.346, 0.7881], ["Al", "4a", 0.177, 0.3476, 0.2007], ["O", "4a", 0.0204, 0.8243, 0.1288], ["O", "4a", 0.0216, 0.4881, 0.6353], ["O", "4a", 0.0186, 0.1685, 0.1411], ["O", "4a", 0.1567, 0.6686, 0.3742], ["O", "4a", 0.157, 0.999, 0.4054], ["O", "4a", 0.1567, 0.3388, 0.3997]], "relaxed_in": "r²SCAN", "starting_structure": "a measured one from the Crystallography Open Database"}, "values": {"host_band_gap_eV": 7.0, "stable_charges": null, "transition_levels": [{"charges": "+1/-1", "above_valence_band_eV": null, "below_conduction_band_eV": null}]}, "ground_state": {"method": "r²SCAN", "program": "our DFT code", "energy_above_hull_meV_per_atom": 25, "magnetic_order": "none"}, "notes_on_the_results": {"notes": ["Charges from +1 to −1 were calculated, in a supercell of 80 atoms whose images lie 9.6 Å apart. There, at one mean-value k-point, away from Γ, VASP relaxed eleven defect structures with PBEsol, and then, with r²SCAN, the best at each charge that the defect held. A relaxation stops, often at its first step in the second functional, once it is predicted to gain under 4 meV more in the first or 8 meV in the second, and that gain is counted. One that runs out of steps may have up to 50 meV left. The size correction (after Kumagai and Oba) uses a static permittivity of 11.0 to 11.5 by axis. Of three sites it is on the one that is lowest at a charge of +1, by 0.94 and 1.41 eV in PBEsol. Its other charges were started only there, and on another site its levels may differ. Of the six sites that O has, only three were calculated.", "VASP then ran HSE06 on two of the defect's structures and on the perfect cell, with the atoms held. Those are the states that were stable in r²SCAN or might become so, and the hybrid hasn't tested any other charge. The valence-band top is the perfect cell's highest level, moved by r²SCAN's step from its k-point to the true top, and the gap of 7.0 eV is HSE06's by our DFT code.", "As the Fermi level rises through the gap, the defect's charge seems to go from +1 to −1. (+1/−1) isn't settled: at a charge of 0, the search for a trapped electron found only one that has at most a quarter of its orbital on any one atom, and whose depth this method can't give. Such a carrier can still be a small polaron that one atom shares with its neighbours. By r²SCAN or r²SCAN+rVV10, with the self-interaction taken out, most that we examined had over two thirds of their orbital on seven atoms. Whatever that state's energy, the charges +1 and −1 cross 6.57 eV above the valence-band top and 0.43 eV below the conduction-band bottom, so the donor level is at least that deep. The charge of −1 may not be stable at all, since the state at a charge of 0 may lie lower.", "Counting from the valence-band top, the study from r²SCAN's energies, in the same gap, has (+1/−1) unsettled at 6.68 eV. Not all of that study's levels are settled.", "At a charge of +1, it has 2 Al at 2.07 to 2.18 Å, where O had 3 Al at 1.74 to 1.86 Å (of which 1 Al is now 2.80 Å away), and one Al atom has moved 1.2 Å away from the defect's site. At a charge of −1, it has 2 Al at 2.17 to 2.20 Å, where O had 3 Al at 1.74 to 1.86 Å (of which 1 Al is now 2.90 Å away), and one Al atom has moved 1.2 Å away from the defect's site.", "HSE06 often makes so wide a gap too narrow, by a few tenths of an eV or, in the widest, by over 2 eV, so levels may lie further from one edge or both than is given, and one just inside the true gap may be missed.", "The remaining notes are on the crystal's structure and ground state.", "The crystal lies 25 meV per atom above another structure of this formula, a measured one (COD 2300448) in space group R-3c."]}, "run_times": {"this_property": ["Our DFT code, r²SCAN single point (40 atoms, 24 k-points): 17 s on 4 vCPUs (AMD EPYC).", "Our DFT code, HSE06 single point (40 atoms, 16 k-points): 67 s on 16 vCPUs (AMD EPYC).", "Our DFT code, r²SCAN single point with band energies (40 atoms, 54 k-points, bands at 4 k-points): 10 s on 16 vCPUs (AMD EPYC).", "Our DFT code, r²SCAN DFPT Γ-point phonons, permittivity and Born charges with their ground state (40 atoms, 24 k-points, further k-points of its own for the field's response): 94 s on 16 vCPUs (AMD EPYC).", "pydefect, finite-size charge corrections, 15 runs: 1 to 2 s each on 4 vCPUs, summing to 29 s.", "Its runs, timed or not, include those on the perfect crystal, and the semilocal search for the defect's structures."]}}